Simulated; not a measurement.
{"formula": "C19H18O", "space_group": "Cc", "property": "electric field gradients and quadrupole couplings", "method": {"name": "r²SCAN+rVV10", "program": "dft", "known_error": "In our tests on 74 crystals, 83 quadrupole couplings of various elements lay typically 10% from the measured ones, and within 25% four times in five, though small ones can be far off."}, "notes": ["The gradients are for atoms at rest. Vzz is the tensor's principal value of largest size. A coupling is the size of eQVzz/h, for the isotope's tabulated quadrupole moment Q (Stone, IAEA, INDC(NDS)-0833, 2021). A site's number counts its element's sites in the structure's order.", "Our tests had no ²H. Where water or a CH₃, NH₃ or NH₄ group turns, a measured coupling is an average, and can be far smaller.", "The remaining notes are on the crystal's structure and ground state.", "In a crystal of molecules, the gap in r²SCAN+rVV10 was typically 35 to 45% narrower than by G₀W₀ in our tests."], "structure": {"cell": {"a": 14.073, "b": 12.494, "c": 9.177, "beta": 121.36}, "sites": [["C", "4a", 0, 0.03, 0], ["C", "4a", 0.0108, 0.0718, 0.4479], ["C", "4a", 0.0313, 0.3105, 0.8007], ["C", "4a", 0.0483, 0.2606, 0.6675], ["C", "4a", 0.0826, 0.1064, 0.0461], ["C", "4a", 0.1065, 0.0962, 0.4445], ["C", "4a", 0.1772, 0.0821, 0.0407], ["C", "4a", 0.1892, 0.0198, 0.4908], ["C", "4a", 0.2051, 0.4051, 0.4254], ["C", "4a", 0.2316, 0.3289, 0.3415], ["C", "4a", 0.2644, 0.4092, 0.6028], ["C", "4a", 0.3171, 0.2565, 0.4368], ["C", "4a", 0.3511, 0.3374, 0.6989], ["C", "4a", 0.3618, 0.3383, 0.9888], ["C", "4a", 0.3771, 0.261, 0.6139], ["C", "4a", 0.3868, 0.1467, 0.9153], ["C", "4a", 0.4186, 0.348, 0.8897], ["C", "4a", 0.4352, 0.0506, 0.9582], ["C", "4a", 0.4389, 0.2486, 1.0006], ["H", "4a", 0.0202, 0.462, 0.5616], ["H", "4a", 0.0818, 0.1802, 0.7149], ["H", "4a", 0.0728, 0.1847, 0.0873], ["H", "4a", 0.1115, 0.3043, 0.6563], ["H", "4a", 0.1165, 0.1754, 0.4057], ["H", "4a", 0.1389, 0.4624, 0.354], ["H", "4a", 0.1864, 0.3271, 0.2033], ["H", "4a", 0.2412, 0.1421, 0.074], ["H", "4a", 0.2631, 0.0395, 0.4877], ["H", "4a", 0.2441, 0.4696, 0.6676], ["H", "4a", 0.2732, 0.3227, 0.9205], ["H", "4a", 0.3019, 0.1521, 0.8071], ["H", "4a", 0.3367, 0.1954, 0.3725], ["H", "4a", 0.3902, -0.0195, 0.8853], ["H", "4a", 0.3914, 0.3887, 0.1006], ["H", "4a", 0.4437, 0.2043, 0.6872], ["H", "4a", 0.4267, 0.4507, 0.505], ["H", "4a", 0.4501, 0.2094, 0.2871], ["O", "4a", 0.0982, 0.366, 0.9174]], "relaxed_in": "r²SCAN+rVV10", "starting_structure": "a measured one from the Crystallography Open Database"}, "values": {"sites": {"C1": {"Vzz_1e21_V_per_m2": 2.98, "asymmetry": 0.07}, "C2": {"Vzz_1e21_V_per_m2": 2.56, "asymmetry": 0.59}, "C3": {"Vzz_1e21_V_per_m2": 5.64, "asymmetry": 0.11}, "C4": {"Vzz_1e21_V_per_m2": -0.67, "asymmetry": 0.66}, "C5": {"Vzz_1e21_V_per_m2": 3.0, "asymmetry": 0.14}, "C6": {"Vzz_1e21_V_per_m2": 2.85, "asymmetry": 0.13}, "C7": {"Vzz_1e21_V_per_m2": 2.75, "asymmetry": 0.25}, "C8": {"Vzz_1e21_V_per_m2": 3.13, "asymmetry": 0.06}, "C9": {"Vzz_1e21_V_per_m2": 3.19, "asymmetry": 0.06}, "C10": {"Vzz_1e21_V_per_m2": 3.04, "asymmetry": 0.04}, "C11": {"Vzz_1e21_V_per_m2": 2.88, "asymmetry": 0.15}, "C12": {"Vzz_1e21_V_per_m2": 2.85, "asymmetry": 0.23}, "C13": {"Vzz_1e21_V_per_m2": 2.62, "asymmetry": 0.52}, "C14": {"Vzz_1e21_V_per_m2": 1.84, "asymmetry": 0.13}, "C15": {"Vzz_1e21_V_per_m2": 2.76, "asymmetry": 0.16}, "C16": {"Vzz_1e21_V_per_m2": 3.09, "asymmetry": 0.56}, "C17": {"Vzz_1e21_V_per_m2": 1.96, "asymmetry": 0.73}, "C18": {"Vzz_1e21_V_per_m2": 2.38, "asymmetry": 0.43}, "C19": {"Vzz_1e21_V_per_m2": 1.69, "asymmetry": 0.62}, "H1": {"Vzz_1e21_V_per_m2": 2.95, "asymmetry": 0.06, "isotope": "2H", "quadrupole_coupling_size_MHz": 0.204, "highest_NQR_line_MHz": 0.156}, "H2": {"Vzz_1e21_V_per_m2": 2.64, "asymmetry": 0.03, "isotope": "2H", "quadrupole_coupling_size_MHz": 0.182, "highest_NQR_line_MHz": 0.138}, "H3": {"Vzz_1e21_V_per_m2": 2.9, "asymmetry": 0.05, "isotope": "2H", "quadrupole_coupling_size_MHz": 0.2, "highest_NQR_line_MHz": 0.153}, "H4": {"Vzz_1e21_V_per_m2": 2.7, "asymmetry": 0.03, "isotope": "2H", "quadrupole_coupling_size_MHz": 0.187, "highest_NQR_line_MHz": 0.141}, "H5": {"Vzz_1e21_V_per_m2": 2.84, "asymmetry": 0.06, "isotope": "2H", "quadrupole_coupling_size_MHz": 0.196, "highest_NQR_line_MHz": 0.15}, "H6": {"Vzz_1e21_V_per_m2": 2.88, "asymmetry": 0.05, "isotope": "2H", "quadrupole_coupling_size_MHz": 0.199, "highest_NQR_line_MHz": 0.152}, "H7": {"Vzz_1e21_V_per_m2": 2.8, "asymmetry": 0.06, "isotope": "2H", "quadrupole_coupling_size_MHz": 0.194, "highest_NQR_line_MHz": 0.148}, "H8": {"Vzz_1e21_V_per_m2": 2.88, "asymmetry": 0.05, "isotope": "2H", "quadrupole_coupling_size_MHz": 0.199, "highest_NQR_line_MHz": 0.152}, "H9": {"Vzz_1e21_V_per_m2": 2.9, "asymmetry": 0.05, "isotope": "2H", "quadrupole_coupling_size_MHz": 0.2, "highest_NQR_line_MHz": 0.153}, "H10": {"Vzz_1e21_V_per_m2": 2.84, "asymmetry": 0.05, "isotope": "2H", "quadrupole_coupling_size_MHz": 0.196, "highest_NQR_line_MHz": 0.15}, "H11": {"Vzz_1e21_V_per_m2": 2.89, "asymmetry": 0.05, "isotope": "2H", "quadrupole_coupling_size_MHz": 0.2, "highest_NQR_line_MHz": 0.152}, "H12": {"Vzz_1e21_V_per_m2": 2.8, "asymmetry": 0.06, "isotope": "2H", "quadrupole_coupling_size_MHz": 0.193, "highest_NQR_line_MHz": 0.148}, "H13": {"Vzz_1e21_V_per_m2": 2.93, "asymmetry": 0.06, "isotope": "2H", "quadrupole_coupling_size_MHz": 0.203, "highest_NQR_line_MHz": 0.155}, "H14": {"Vzz_1e21_V_per_m2": 2.98, "asymmetry": 0.05, "isotope": "2H", "quadrupole_coupling_size_MHz": 0.206, "highest_NQR_line_MHz": 0.157}, "H15": {"Vzz_1e21_V_per_m2": 2.85, "asymmetry": 0.06, "isotope": "2H", "quadrupole_coupling_size_MHz": 0.197, "highest_NQR_line_MHz": 0.15}, "H16": {"Vzz_1e21_V_per_m2": 2.85, "asymmetry": 0.07, "isotope": "2H", "quadrupole_coupling_size_MHz": 0.197, "highest_NQR_line_MHz": 0.151}, "H17": {"Vzz_1e21_V_per_m2": 2.86, "asymmetry": 0.06, "isotope": "2H", "quadrupole_coupling_size_MHz": 0.198, "highest_NQR_line_MHz": 0.151}, "H18": {"Vzz_1e21_V_per_m2": 2.42, "asymmetry": 0.03, "isotope": "2H", "quadrupole_coupling_size_MHz": 0.168, "highest_NQR_line_MHz": 0.127}, "O": {"Vzz_1e21_V_per_m2": -18.3, "asymmetry": 0.42, "Vzz_axis": "at 90° to its shortest bond (to C)", "isotope": "17O", "quadrupole_coupling_size_MHz": 11.3, "highest_NQR_line_MHz": 3.29}}}, "ground_state": {"method": "r²SCAN+rVV10", "program": "dft", "energy_above_hull_meV_per_atom": 197, "magnetic_order": "none"}, "notes_on_the_results": {"notes": ["By Löwdin's projections, O's p orbital along the axis of Vzz holds 1.85 electrons, and the two across it 1.43 each on average. These counts move charge from anions to cations, so they compare only between sites with like neighbours, and to about 0.03 electron. In our tests such counts followed large changes of a gradient, but not always those of about 10%.", "The remaining notes are on the crystal's structure and ground state.", "Its volume ends 7% smaller than in the measured structure from which it began. The calculation leaves out thermal and zero-point expansion."]}, "run_times": {"this_property": ["r²SCAN+rVV10 single point with electric field gradients (76 atoms, 60 k-points): 44 s on 16 vCPUs (Intel Xeon).", "r²SCAN+rVV10 single point (76 atoms, 60 k-points): 56 s on 16 vCPUs (Intel Xeon).", "Together these used 27 vCPU-minutes."]}}